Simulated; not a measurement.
{"property": "adsorption energy", "adsorbate": "C6H6", "adsorbate_name": "benzene", "adsorbate_formula": "C6H6", "surface": "bare α-Al₂O₃(0001)", "series": ["Adsorption of substituted benzenes on bare α-Al₂O₃(0001), changing the substituent", "Adsorption of aromatic rings on bare α-Al₂O₃(0001), changing the ring", "Adsorption of C6H6 on bare oxides, changing the oxide", "Adsorption of C6H6 on α-Al₂O₃(0001), changing how the surface is ended"], "definition": "The energy of the slab with one adsorbate, less those of the relaxed clean slab and the free adsorbate, so that a negative one means binding. It has no zero-point, thermal or spin–orbit term.", "method": "Plane-wave PAW DFT, with a dipole correction and Gaussian smearing of 0.01 eV, extrapolated to none. r²SCAN+rVV10 relaxed the slabs at a cutoff of 570 eV with the Γ point. rev-vdW-DF2, RPBE-D3, HSE06-D3 and ωB97M-V are self-consistent single points on those structures, at 510 eV (570 for ωB97M-V). D3 is the dftd3 library's, with zero damping for RPBE and Becke–Johnson damping for HSE06. The free adsorbate is in a box, at Γ, relaxed from a conformer that the learned potential OrbMol chose. The DFT code's cutoffs are the middle of a smooth edge, and its single points have its search for lower electronic states. The slab's runs have no spin, and that with the adsorbate was tested for a magnetic state.", "slab": "The slab was cut from the bulk crystal, with 4 Al–O₃–Al layers, of which the lowest is held. Its back is bare and relaxed. Its cell has 56 Al and 84 O, and one adsorbate on one side, which is 0.73 per nm².", "search": "The learned potential PET-MAD with D3 and another learned potential proposed poses from 240 starts and 64 further moves. DFT took a few steps in 10 trials, and went on to relax 3. The search was for the whole molecule, and didn't look for its reactions, whose products may lie much lower. Starts were put in contact, so a barrier may lie between the gas and a structure here.", "known_errors": "Against 25 measured energies of small molecules on bare MgO, TiO₂ and ZnO, r²SCAN+rVV10 passed our check. It missed them by 0.12 eV on average (20% of their mean), always binding too strongly, and changes between like cases by 0.08 eV (23%). The other methods' errors in the energies were 9% in rev-vdW-DF2, 17% in RPBE-D3, 24% in HSE06-D3 and 19% in ωB97M-V. In 76 adsorptions of molecules on silicon and, less often, its oxide and nitride, mostly weak ones, the mean differences from our values corrected to CCSD(T) were 8% (0.05 eV) for r²SCAN+rVV10, 10% for rev-vdW-DF2, 12% for ωB97M-V, 15% for RPBE-D3 and 17% for HSE06-D3. In 70 random cases, two searches that were at least as thorough as this one differed by over 0.05 eV in five (by up to 1.2 eV, or about 50%), and in a sixth only one of them found a minimum with the molecule whole. So a lower structure is missed in a few per cent or more. In 25 cases, 1.3 to 2 times the area moved the energy by 0.02 eV on average (1%), and 0.19 at most. In 27 cases on nine crystalline faces, a slab half as thick again moved it by 0.01 eV on average (1%) and 0.08 at most, but on rutile TiO₂(110) the thickness moved it by up to 0.3 eV (12%).", "adsorption_energy_eV": {"r²SCAN+rVV10": -1.01, "rev-vdW-DF2": -0.87, "RPBE-D3": -0.91, "HSE06-D3": -1.15, "ωB97M-V": -1.05}, "agreement": "The 5 functionals agree on the sign. They span 0.28 eV, or 28% of r²SCAN+rVV10's value.", "log10_of_the_desorption_rate_per_s": {"about": "Only an estimate, which takes the binding energy for the barrier. Its prefactor of 1e16 per second is assumed, and could be off by two or three powers of ten. Each 0.1 eV of error in the energy is about another, and r²SCAN+rVV10 mostly binds too strongly, so the true rate is probably higher, and may lie outside the range. A reaction may come first.", "150 °C": {"r²SCAN+rVV10": 4, "range_over_the_functionals": [2, 6]}, "300 °C": {"r²SCAN+rVV10": 7, "range_over_the_functionals": [6, 8]}}, "in_r²SCAN+rVV10": {"geometry": {"about": "A bond here is a distance within 0.4 Å of the sum of two covalent radii, or 0.3 Å with H.", "binding": "1 of its C is bonded to 1 Al of the surface.", "bonds_to_the_surface": {"adsorbate C (which had bonds to 2 C and 1 H) to surface Al (which had bonds to 3 O)": {"ang": [2.28], "bond_index_ICOBI": [0.19]}}, "height_of_its_lowest_C_over_the_outermost_Al_and_O_ang": 2.67, "its_most_changed_bonds_free_and_adsorbed_ang": {"C–C": [[1.39, 1.404], [1.39, 1.404], [1.39, 1.387], [1.39, 1.388]]}, "angles_free_and_adsorbed_deg": {"at its bonded C": [[120.0, 120.0, 120.0], [119.9, 120.0, 120.0]]}, "largest_move_in_the_slab_but_for_H_ang": {"Al": 0.29}, "shortest_distance_to_its_periodic_images_ang": 8.14}, "parts_of_the_energy_eV": {"straining_the_slab": 0.27, "straining_the_adsorbate": 0.02, "joining_the_two_in_those_shapes": -1.3}, "rVV10's_term_within_the_whole_eV": -0.38, "bader_charges_e": {"net_on_the_adsorbate's_atoms": 0.03, "at_its_closest_bonds_before_and_after": {"adsorbate C (which had bonds to 2 C and 1 H)": [-0.01, -0.28], "surface Al (which had bonds to 3 O)": [2.55, 2.55]}}, "dipole_of_the_free_adsorbate_debye": 0.0, "shift_of_the_vacuum_level_on_adsorption_eV": -0.42, "structure": {"about": "In Å, from the slab's nearest atom, with z along the outward normal.", "cell_ang": [[12.576, 0.0, 0.0], [-6.288, 10.891, 0.0], [0.0, 0.0, 28.0]], "adsorbate": ["C 0.86 2.05 2.64", "C 1.09 0.70 2.41", "C 0.00 -0.18 2.27", "C -1.31 0.31 2.37", "C -1.52 1.66 2.60", "C -0.44 2.52 2.74", "H 1.70 2.73 2.72", "H 2.10 0.32 2.30", "H 0.18 -1.25 2.15", "H -2.15 -0.36 2.21", "H -2.53 2.06 2.64", "H -0.61 3.58 2.92"], "nearest_atoms_of_the_slab": ["Al 0.00 0.00 0.00", "O -1.27 -1.06 -0.45", "O 1.54 -0.59 -0.45", "O -2.91 0.95 -0.42", "O 0.62 -3.01 -0.41", "O 2.29 2.03 -0.42", "O -0.27 1.62 -0.46", "O -3.86 -1.46 -0.42", "Al -0.90 4.65 -0.34", "O -2.19 3.58 -0.43", "O 4.20 0.10 -0.43", "O 0.68 4.06 -0.42", "Al -4.49 1.54 -0.37", "Al 3.60 3.10 -0.37", "Al 2.67 0.50 -1.30", "Al -2.67 -0.52 -1.57", "Al -0.89 -2.58 -1.29"]}}, "orbital_levels_from_the_vacuum_eV": {"about": "A thin slab's edges differ from a thick crystal's, and may be those of either face. An empty level within 1.2 eV of the vacuum is left out.", "r²SCAN+rVV10": {"clean_slab_over_the_whole_zone": {"highest_filled": -6.63, "lowest_empty": -1.29}, "free_adsorbate": {"highest_filled": -6.51}, "with_the_adsorbate_on_the_mesh": {"highest_filled": -6.18, "lowest_empty": -2.09, "shares_of_those_on_the_adsorbate": [0.01, 0.91]}}, "HSE06": {"clean_slab_over_the_whole_zone": {"highest_filled": -7.37}, "free_adsorbate": {"highest_filled": -6.95}, "with_the_adsorbate_on_the_mesh": {"highest_filled": -6.94, "lowest_empty": -1.73, "shares_of_those_on_the_adsorbate": [0.01, 0.9]}}}, "runs_below": "They are those on the slab with its adsorbate, and any that ran out of memory. The references' had like inputs, and are left out with their warnings. The first steps were stopped after six on purpose, which the DFT code can call a failure.", "run_times": ["relaxations with a learned potential, and not DFT (152 atoms): 29 s on one shared H100.", "search for poses with the learned potential PET-MAD-S 1.6.0 and D3 (152 atoms): 2,844 s on 16 vCPUs (AMD EPYC).", "r²SCAN+rVV10 first steps from several poses in the DFT code, 3 runs (152 atoms): 157 to 350 s each on 8 vCPUs (AMD EPYC).", "r²SCAN+rVV10 relaxation, 3 runs (152 atoms): 244 to 352 s each on 8 vCPUs (AMD EPYC).", "r²SCAN+rVV10 single point (152 atoms): 273 s on 8 vCPUs (AMD EPYC).", "rev-vdW-DF2 and RPBE single points (152 atoms): 49 s on 8 vCPUs (AMD EPYC).", "HSE06 single point (152 atoms): 16 s on one H200.", "ωB97M-V single point (152 atoms): 25 s on one H200."]}